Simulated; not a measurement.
{"series": "Exchange of hydroxide, oxide or water for H₂O₂, to give W(VI) with n × peroxide, at a net charge of −2", "what_changes": "the number of ligands, n", "about": "These values are gathered from the members' own records, and the series may have further members that aren't given here. A pair of members is compared in the methods that have both. The methods disagree on it if two put it in opposite orders, each by more than any stated margin, and it's otherwise too close to tell if one is within that margin. Signs are counted likewise. A percentage is null where the mean size is within the margin. Agreement between methods doesn't show that they're right.", "quantities": [{"quantity": "log₁₀ K of exchange, with 12 outer waters", "methods_and_checks": ["Single points in def2-TZVPD and SMD water, with any CCSD(T) in a local approximation (DLPNO) and near its basis limit, on B3LYP-D4's structures and vibrations of the lowest forms that a learned potential proposed, at 25 °C. Any CCSD(T) has ωB97M-V's outer waters. All methods share their arrangements, which scatter by about 6 kJ/mol a solute, so small differences between members may be chance. We found too few measured constants of this sort to check it. As a rough guide, this is the check of our binding constants. Against 553 binding constants that were measured, or follow from measured constants, ωB97M-V's values with 12 outer waters were 2.5 powers of ten off on average (50% of their mean size), with a mean error of +1.8.", "The local approximation can err more for a metal's oxo ions than for other species. On seven such reactions it was within 0.04 eV of canonical CCSD(T) for four, and off by 1.0, 2.2 and 2.3 powers of ten for the rest, the last being for HMnO₄'s pKa with no outer waters, which it puts at −2.0 against the canonical −4.3 (about 50% off)."], "members": [{"member": "n = 1", "note": "[WO₄]²⁻ + H₂O₂ ⇌ [WO₃(O₂)]²⁻ + H₂O.", "ωB97M-V": 1.6, "PBE0-D3(BJ)": 1.0, "r²SCAN-D4": 1.8, "CCSD(T)": 2.9}, {"member": "n = 2", "note": "[WO₃(O₂)]²⁻ + H₂O₂ ⇌ [WO(O₂)₂(OH)₂]²⁻.", "ωB97M-V": 3.7, "PBE0-D3(BJ)": 1.4, "r²SCAN-D4": 4.3, "CCSD(T)": 2.8}, {"member": "n = 3", "note": "[WO(O₂)₂(OH)₂]²⁻ + H₂O₂ ⇌ [WO(O₂)₃]²⁻ + 2 H₂O.", "ωB97M-V": 4.1, "PBE0-D3(BJ)": 5.7, "r²SCAN-D4": 4.9}]}, {"quantity": "log₁₀ K of exchange, with no outer waters", "methods_and_checks": ["Single points in def2-TZVPD and SMD water, with any CCSD(T) in a local approximation (DLPNO) and near its basis limit, on B3LYP-D4's structures and vibrations of the lowest forms that a learned potential proposed, at 25 °C. Each species' form was chosen by ωB97M-V, allowing for outer waters, and so needn't be its lowest without them, or in another method. We found too few measured constants of this sort to check it. As a rough guide, this is the check of our binding constants. Against 553 binding constants that were measured, or follow from measured constants, ωB97M-V's values with no outer waters were 9.3 powers of ten off on average (185% of their mean size), with a mean error of +9.3.", "The local approximation can err more for a metal's oxo ions than for other species. On seven such reactions it was within 0.04 eV of canonical CCSD(T) for four, and off by 1.0, 2.2 and 2.3 powers of ten for the rest, the last being for HMnO₄'s pKa with no outer waters, which it puts at −2.0 against the canonical −4.3 (about 50% off)."], "members": [{"member": "n = 1", "note": "[WO₄]²⁻ + H₂O₂ ⇌ [WO₃(O₂)]²⁻ + H₂O.", "ωB97M-V": 2.8, "PBE0-D3(BJ)": 2.6, "r²SCAN-D4": 4.3, "LC-ωPBE-D3(BJ)": 2.4, "CCSD(T)": 4.1}, {"member": "n = 2", "note": "[WO₃(O₂)]²⁻ + H₂O₂ ⇌ [WO(O₂)₂(OH)₂]²⁻.", "ωB97M-V": 2.9, "PBE0-D3(BJ)": 1.1, "r²SCAN-D4": 4.3, "LC-ωPBE-D3(BJ)": 2.2, "CCSD(T)": 2.1}, {"member": "n = 3", "note": "[WO(O₂)₂(OH)₂]²⁻ + H₂O₂ ⇌ [WO(O₂)₃]²⁻ + 2 H₂O.", "ωB97M-V": 5.0, "PBE0-D3(BJ)": 5.9, "r²SCAN-D4": 6.2, "LC-ωPBE-D3(BJ)": 4.9}]}, {"quantity": "the product's shortest bond from the centre to that ligand, in Å", "methods_and_checks": ["B3LYP-D4 in C-PCM water, with no outer waters. Each species' form was chosen by ωB97M-V, allowing for outer waters, and so needn't be its lowest without them, or in another method."], "members": [{"member": "n = 1", "note": "In [WO₃(O₂)]²⁻.", "B3LYP-D4": 1.991}, {"member": "n = 2", "note": "In [WO(O₂)₂(OH)₂]²⁻.", "B3LYP-D4": 1.972}, {"member": "n = 3", "note": "In [WO(O₂)₃]²⁻.", "B3LYP-D4": 1.954}]}]}